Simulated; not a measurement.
{"formula": "Sc2FeSi2", "space_group": "P4/mbm", "property": "relaxed structure and formation energy", "method": {"name": "r²SCAN", "program": "dft", "known_error": "On magnetic metals in our tests, it missed measured formation enthalpies by 0.08 eV per atom and volumes by 2% on average. Its competing phases and elements may have used any of our builds. Put on one zero, their energies agreed within 0.13 meV per atom in nine of ten, but about one magnetic run in fifty ended in another state."}, "notes": ["A learned potential took the relaxation's first steps, and DFT finished it. No distortion of lower symmetry was looked for, except any that an order of spins or orbitals brings, so the crystal may be unstable against one.", "The hull is built from a list of measured and predicted phases of these elements, in the same method. Most of those were relaxed by a learned potential and then loosely by DFT, which in a few left the potential's cell as it was.", "In our tests the cohesive energies of 22 transition metals missed by 0.4 eV per atom on average, and a compound carries its elements' errors in proportion.", "The states at the Fermi level are averaged over about 0.1 eV.", "The formation energy is relative to hcp Sc (ferromagnetic in r²SCAN, unlike the real metal; the moments lower that metal by about 40 meV per Sc atom), ferromagnetic bcc Fe and diamond Si.", "r²SCAN puts the magnetic metals Cr, Fe and Co too low in energy beside many of their compounds, so one that has been made can seem unstable, most of all where that element is among its competing phases. In our tests, the formation energies of CoSb, Co₂P, Zr₂Co, HfCo₂, FeGe, FeSi and Cr₃Si lay about 0.1 to 0.2 eV per atom above measured ones, but those of Pt's alloys with Cr or Fe (CrPt₃, FePt, FePt₃ and Fe₃Pt) lay about as far below.", "r²SCAN can give a metal moments that are too large, or that the real one lacks, and can choose the wrong order."], "caution": "Some of these results are doubtful; see the notes after them.", "values": {"formation_energy_eV_per_atom": -0.646, "energy_above_hull_meV_per_atom": 76, "cohesive_energy_eV_per_atom": 5.06, "band_gap_eV": 0.0, "states_at_fermi_level_per_eV_per_atom": 0.42, "unenhanced_sommerfeld_coefficient_mJ_per_K2_per_mol_of_atoms": 0.99, "density_g_per_cm3": 4.08, "volume_Å3_per_atom": 16.42, "magnetic_order": "antiferromagnetic", "kind_of_order_is_decided_in_this_method": true, "net_moment_μB_per_formula_unit": 0.0, "dimensions_of_bonding": 3, "is_polar": false, "nearest_neighbours_Å": {"Si–Si": 2.42, "Fe–Si": 2.46, "Sc–Si": 2.68}, "neighbours": {"Sc": "6 Si (2 at 2.68 and 4 at 2.84 Å), 5 Sc (1 at 3.08 and 4 at 3.31 Å) and 4 Fe at 3.11 Å", "Fe": "4 Si at 2.46 Å and 8 Sc at 3.11 Å [cuboctahedron]", "Si": "1 Si at 2.42 Å, 2 Fe at 2.46 Å and 6 Sc (2 at 2.68 and 4 at 2.84 Å)"}, "lowest_mixture_of_other_formulas": [{"formula": "Sc3FeSi3", "space_group": "C2/m", "share_of_atoms": 0.7, "formation_energy_eV_per_atom": -0.762, "structure_is_by_analogy": true}, {"formula": "ScFeSi", "space_group": "Pnma", "share_of_atoms": 0.3, "formation_energy_eV_per_atom": -0.607, "structure_is_from": "the Materials Project"}], "energy_above_that_mixture_meV_per_atom": 70}, "structure": {"cell": {"a": 6.323, "c": 4.108}, "sites": [["Sc", "4g", 0.1722, 0.6722, 0], ["Fe", "2b", 0, 0, 0.5], ["Si", "4h", 0.3647, 0.8647, 0.5]], "relaxed_in": "r²SCAN", "before_relaxation": {"source": "a calculated one from the Alexandria database", "space_group": "P4/mbm", "cell": {"a": 6.285, "c": 4.093}, "sites": [["Sc", "4g", 0.1727, 0.6727, 0], ["Fe", "2b", 0, 0, 0.5], ["Si", "4h", 0.3631, 0.8631, 0.5]]}}, "notes_on_the_results": {"notes": ["The crystal lies 76 meV per atom above another structure of this formula, one from the Materials Project in space group C2/m. That structure has a formation energy of −0.722 eV per atom and 16.5 Å³ per atom, and is listed with 10 atoms in its primitive cell. On its own mesh of k-points, that structure's gap is zero in r²SCAN. The Materials Project or the COD lists a sample in that space group.", "In its magnetic order, a distortion strains the crystal by up to 0.2%, which is averaged out in the structure that is given."]}, "run_times": {"relaxation_and_ground_state": ["The learned potential PET-OMat, first guess at the structure, which DFT may not use (10 atoms): 12 s on 4 vCPUs (AMD EPYC).", "r²SCAN single point, 7 runs: from 13 s (10 atoms, 54 k-points, spin-polarised) to 59 s (10 atoms, 512 k-points, spin-polarised) on 4 vCPUs (Intel Xeon), summing to 3.7 min.", "r²SCAN single point, 9 runs (20 atoms, spin-polarised): from 11 s (96 k-points, light settings) to 68 s (256 k-points) on 16 vCPUs (Intel Xeon), summing to 4.4 min.", "r²SCAN relaxation, 3 runs (spin-polarised): from 24 s (10 atoms, 216 k-points, 5 steps) to 2.2 min (20 atoms, 120 k-points, 7 steps) on 16 vCPUs (Intel Xeon), summing to 3.3 min.", "r²SCAN single point, 3 runs (10 atoms, spin-polarised, light settings): from 38 s (180 k-points) to 49 s (200 k-points) on 4 vCPUs (Intel Xeon), summing to 2.2 min.", "r²SCAN single point with band energies (20 atoms, 256 k-points, bands at 145 k-points, spin-polarised): 84 s on 16 vCPUs (Intel Xeon).", "Together these used 2.8 vCPU-hours."]}}